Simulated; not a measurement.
{"series": "Guests put into the same voids of amorphous Ru₄₆W₂₈N₂₆, in which only the guest changes", "guest": "Au", "host": "amorphous Ru₄₆W₂₈N₂₆", "what": "One extra Au atom, put in turn into each cell's roomiest void and the roomiest that lies 4.5 Å or more from that, and the lowest way that was found out of the place in which it comes to rest. That can be the site of a host atom, which it has pushed away. These are single hops, often uphill or with neighbours moving too, and not a path across the film.", "method": "Plane-wave PAW DFT in our DFT code, in neutral cells at the host's own lattice, with a Gaussian smearing of 0.1 eV and no vibrational terms. r²SCAN relaxed the atoms to about 0.025 eV/Å, and ran climbing-image elastic bands to 0.06, at the one k-point (¼, ¼, ¼) and without the program's default test that a top has only one unstable direction. Its energies are single points with a search for lower electronic states, on a shifted 2×2×2 mesh, with a smooth cutoff centred on 510 eV, and are extrapolated to no smearing. PBEsol and RPBE have the same structures, scaled to the host's volume in that functional, with no relaxation or search of their own, so a very low barrier can come out negative. They start from r²SCAN's state, or for a foreign guest from V to Ni afresh, with a moment on it.", "search": "The learned potential PET-MAD-S 1.6 let the guest fall, up to six times, to any lower state that it found within 2 Å or behind a barrier under 0.3 eV. It then pulled it in up to 16 directions until it rested in a well 2 Å or more away, and relaxed up to six of those paths. r²SCAN ran up to four of the lowest. From r²SCAN's start, another learned potential then made bands to up to 32 points around the guest, and r²SCAN ran up to three of the lowest. Where r²SCAN met a lower start, both searches proposed again from there, for up to six rounds in all. r²SCAN's lowest band from the last start that moves the guest 1.8 Å or more is given, with any that ends in a well preferred.", "definitions": "The solution energy is the cell's with the guest, less the host's and that of an atom of the guest's element. Where the host relaxed to a lower state once the guest was taken out, that state is the reference (host_settled_by_eV). The barrier is the path's top over its start, and the top over the element is the sum of those two. Any settling of the glass along the path counts in its top and end. Where the guest's resting place includes the chief moves of a still lower state, which the same cell reached once a guest was taken out in another run, that one is the reference (host_settled_in_another_run_by_eV). An element's reference is its crystal, relaxed in each functional: face-centred cubic Au. A rate is (kT/h) exp(−barrier/kT), with that prefactor assumed, for a guest that is already at the start. It ignores the hop back, and so is no rate of diffusion. Neighbours lie within 0.45 Å of the sum of the two covalent radii. Charges and volumes are Bader's, and are null where the program warned of unstable basins at or beside the guest, and for Be, whose charges proved erratic. Moments are Hirshfeld's, and in a host that is otherwise no magnet a small one on the cell alone may be an artefact. atoms_near lists those within 3.6 Å of the guest, by their x, y and z from it in Å. band is at the one k-point, and gives each image's distance of the guest from its start in Å, and its energy in eV. Of the other bands, an unfinished one was usually stopped as too high, so its top is no saddle, and one to no well ends under 0.05 eV below its top. band's_warnings are the program's own codes. estimated_change_at_a_relaxed_volume_eV comes from the pressures and the bulk modulus, and isn't included in any value.", "lab_check": "This missed its check. It rests on three loose measurements of Cu's activation energy, with a mark of 25% on average. The last probably includes the energy of solution, and our mean top over the element is 58% under it. We found no value that we could use for amorphous Ta–N, Ta–Si–N, Ti–Si–N, W–N or a carbide. In 32 scored cases in metallic glasses the same barrier was on average 53% off, and too low in all. So these single hops' barriers and rates shouldn't be taken for those of long-range diffusion. No solution energy was checked.", "known_errors": "Sites differ, so in nitrides and carbides a case's mean solution energy has a standard error of about 0.24 eV (34% of its typical size), and its mean barrier one of 0.23 eV (18%). In other hosts those are 0.16 eV (26%) and 0.18 eV (16%). A missed path leaves a barrier too high, and a missed site leaves a solution energy too high and usually its barrier too low. A settling of the glass that no run exposed counts as binding, and leaves a solution energy too low. The later rounds of the search lowered the first round's top by over 0.1 eV in 161 of 791 voids. In 5% of hops the motion across the top is chiefly the host's, so the barrier of the guest's own step may differ. In 15 cases, a search twice as hard from another seed moved 90 solution energies by a mean of 0.24 eV (31% of their mean size): 22 down and 14 up by over 0.1 eV, and at worst by 2.0. It moved 88 barriers by a mean of 0.29 eV (22% of their mean size): 22 down and 24 up by over 0.1 eV, and at worst by 2.5. It moved those 15 cases' mean barriers by a mean of 0.16 eV (12% of their mean size). Going from the one k-point to the mesh moved 1309 barriers of voids and vacancies by a mean of 0.05 eV (5% of their mean size), and a 3×3×3 mesh then moved 16 voids' barriers by a mean of 0.02 eV (1% of their mean size). VASP's r²SCAN, on the same structures, differed from 23 barriers by a mean of 0.005 eV (0.5% of their mean size). The test of a top's order left 13 voids' barriers unchanged, 12 of them in metallic glasses. Three more, in trial cells of nitrides, gave no comparison, as the repeat found a lower start. No larger cell was tried.", "the_host": {"cells": "3 periodic cells with no surface, chosen from four or five for a low energy and no strong Bragg peak, though so small a cell can be partly ordered or demixed. Learned potentials quenched them from the melt (NEP89, under 1 GPa, at about 9 and 30 K/ps; PET-MAD-S 1.6 at about 200 K/ps), with springs to keep hot anions from pairing. The learned PET-MAD-S 1.6 annealed each briefly and kept whichever of 400 or more local disturbances, swaps of unlike atoms among them, lowered it, and r²SCAN relaxed it to about zero stress. Such a glass can still settle further, and a deposited film can be more porous, less pure or crystalline.", "atoms_in_a_cell": {"N": 28, "Ru": 50, "W": 30}, "in_r²SCAN_without_spin": {"density_g_cm3": 13.04, "one_cell's_rough_bulk_modulus_GPa": 260, "states_at_the_Fermi_level_per_eV_and_atom": 0.58, "mean_Bader_charges_e": {"N": -1.32, "Ru": -0.07, "W": 1.34}}}, "over_the_voids": {"solution_energy_eV": {"count": 6, "mean": {"r²SCAN": 1.12, "PBEsol": 0.95, "RPBE": 1.24}, "r²SCAN's_range": [0.0, 1.97], "r²SCAN's_standard_error": 0.31, "methods'_agreement_beyond_0.05_eV": {"on_each_member's_sign": {"agree": 5, "disagree": 1}, "on_each_pair's_order": {"agree": 13, "disagree": 0, "too_close_to_tell": 2}}}, "barrier_eV": {"count": 6, "mean": {"r²SCAN": 1.83, "PBEsol": 2.0, "RPBE": 1.71}, "r²SCAN's_range": [0.84, 3.02], "r²SCAN's_standard_error": 0.39, "methods'_agreement_beyond_0.05_eV": {"on_each_member's_sign": {"agree": 6, "disagree": 0}, "on_each_pair's_order": {"agree": 13, "disagree": 0, "too_close_to_tell": 2}}}, "top_over_the_element_eV": {"count": 6, "mean": {"r²SCAN": 2.95, "PBEsol": 2.95, "RPBE": 2.94}, "r²SCAN's_range": [2.11, 4.96], "r²SCAN's_standard_error": 0.43, "methods'_agreement_beyond_0.05_eV": {"on_each_member's_sign": {"agree": 6, "disagree": 0}, "on_each_pair's_order": {"agree": 13, "disagree": 1, "too_close_to_tell": 1}}}}, "voids": [{"cell": 1, "solution_energy_eV": {"r²SCAN": 0.83, "PBEsol": 0.65, "RPBE": 1.06}, "barrier_eV": {"r²SCAN": 1.6, "PBEsol": 1.98, "RPBE": 1.5}, "top_over_the_element_eV": {"r²SCAN": 2.43, "PBEsol": 2.63, "RPBE": 2.56}, "end_over_start_eV": {"r²SCAN": 0.2, "PBEsol": 0.25, "RPBE": 0.16}, "log10_of_the_hop's_rate_per_s": {"100 °C": {"r²SCAN": -8.8, "PBEsol": -13.8, "RPBE": -7.4, "spread": 6.4}, "400 °C": {"r²SCAN": 1.1, "PBEsol": -1.7, "RPBE": 1.9, "spread": 3.6}}, "in_r²SCAN": {"start's_distance_from_the_void_Å": 1.0, "at_the_start": {"neighbours": {"Ru": {"count": 3, "shortest_Å": 2.72, "mean_Å": 2.75}, "W": {"count": 5, "shortest_Å": 2.73, "mean_Å": 2.96}}, "charge_e": -0.58, "volume_Å³": 20.8, "moment_μB": 0.0, "atoms_near": "Ru 2.35 -0.34 -1.32; Ru -2.01 0.55 1.76; W -0.37 2.71 -0.02; W -0.10 0.43 -2.74; Ru 2.42 1.16 0.76; N -2.77 -0.50 0.17; N 0.98 -0.39 2.62; W 1.39 -1.95 1.57; N -1.04 2.03 -1.82; N 0.99 -1.24 -2.54; W -2.60 0.92 -1.28; N 1.62 2.89 0.21; N -1.55 -2.81 -0.90; N 0.96 -3.25 0.03; W 0.42 1.53 3.01; Ru -0.74 -1.05 3.31"}, "host_atoms_displaced_over_1_Å_at_the_start": {"N": 2}, "rise_in_the_cell's_pressure_on_insertion_GPa": 1.08, "estimated_change_at_a_relaxed_volume_eV": {"solution_energy": -0.02, "barrier": -0.2}, "at_the_top": {"neighbours": {"Ru": {"count": 5, "shortest_Å": 2.57, "mean_Å": 2.93}, "W": {"count": 4, "shortest_Å": 2.64, "mean_Å": 2.91}}, "charge_e": -0.53, "volume_Å³": 21.1, "moment_μB": 0.0, "atoms_near": "Ru -1.42 -2.14 0.11; N 1.73 -0.85 1.79; W 0.38 2.37 -1.10; W 1.22 1.11 2.16; N 0.25 1.07 -2.56; Ru -0.04 -1.43 2.43; Ru -0.79 2.58 1.33; N -2.48 -0.80 -1.63; Ru 3.01 0.62 -0.34; W 1.89 -2.39 0.60; W -1.71 0.74 -2.57; Ru -2.42 2.01 -0.44; N 2.36 2.43 -0.88"}, "moving_most_across_the_top": "the guest", "at_the_end": {"neighbours": {"Ru": {"count": 6, "shortest_Å": 2.64, "mean_Å": 2.73}, "W": {"count": 5, "shortest_Å": 2.91, "mean_Å": 3.07}}, "charge_e": -0.61, "volume_Å³": 19.1, "moment_μB": 0.0}, "jump_Å": 2.59, "neighbours_left_behind": 4, "other_atoms_that_moved_over_1_Å": ["Ru 2.8", "N 1.1"], "band": [[0.0, 0.0], [0.1, 0.91], [0.1, 0.72], [0.1, 1.19], [1.3, 1.67], [2.4, 0.98], [2.4, 0.66], [2.6, 0.99], [2.9, 1.07], [2.8, 0.9], [2.6, 0.13]], "other_bands'_tops_eV": ["1.83", "2.78 (unfinished)", "3.13 (unfinished)"], "moved_with_spin": false, "rise_in_the_cell's_pressure_from_start_to_top_GPa": 2.53}}, {"cell": 1, "took_the_site_of_a_host_atom": "Ru", "solution_energy_eV": {"r²SCAN": 0.0, "PBEsol": -0.06, "RPBE": 0.28}, "barrier_eV": {"r²SCAN": 3.02, "PBEsol": 3.27, "RPBE": 2.71}, "top_over_the_element_eV": {"r²SCAN": 3.03, "PBEsol": 3.21, "RPBE": 2.99}, "end_over_start_eV": {"r²SCAN": 2.86, "PBEsol": 3.11, "RPBE": 2.59}, "log10_of_the_hop's_rate_per_s": {"100 °C": {"r²SCAN": -28.0, "PBEsol": -31.3, "RPBE": -23.8, "spread": 7.5}, "400 °C": {"r²SCAN": -9.5, "PBEsol": -11.4, "RPBE": -7.2, "spread": 4.2}}, "in_r²SCAN": {"start's_distance_from_the_void_Å": 2.5, "at_the_start": {"neighbours": {"N": {"count": 1, "shortest_Å": 2.23, "mean_Å": 2.23}, "Ru": {"count": 4, "shortest_Å": 2.71, "mean_Å": 2.93}, "W": {"count": 4, "shortest_Å": 2.79, "mean_Å": 3.04}}, "charge_e": -0.24, "volume_Å³": 21.3, "moment_μB": 0.0, "atoms_near": "N 1.49 1.08 1.25; Ru -1.47 -0.70 -2.16; Ru 1.45 -0.11 -2.33; W -2.72 0.55 -0.36; W -0.56 1.97 -2.05; N 0.02 -1.20 2.75; W 1.72 -0.37 2.50; Ru -1.86 -1.16 2.20; N -2.19 2.20 0.53; Ru 0.46 -2.47 -1.90; N -1.36 -2.59 -1.36; N -3.01 -1.28 0.62; N 2.87 -1.47 1.15; W 1.63 2.97 0.50; Ru 0.50 2.16 2.74; N -0.24 3.48 -0.75"}, "host_atoms_displaced_over_1_Å_at_the_start": {"N": 1, "Ru": 1}, "rise_in_the_cell's_pressure_on_insertion_GPa": 1.99, "estimated_change_at_a_relaxed_volume_eV": {"solution_energy": -0.07, "barrier": -0.4}, "at_the_top": {"neighbours": {"N": {"count": 2, "shortest_Å": 2.29, "mean_Å": 2.37}, "Ru": {"count": 2, "shortest_Å": 2.57, "mean_Å": 2.61}, "W": {"count": 5, "shortest_Å": 2.6, "mean_Å": 2.96}}, "charge_e": -0.28, "volume_Å³": 19.2, "moment_μB": 0.0, "atoms_near": "N -1.22 0.84 1.74; N 0.30 -2.00 1.40; Ru -2.06 -0.13 -1.53; W 0.30 1.30 -2.23; N 2.35 0.22 1.22; Ru 1.69 -0.95 -1.82; W -0.79 -0.78 2.63; W 2.27 -1.70 0.77; W -1.02 2.65 0.90; N 0.86 2.61 1.56; N 0.97 -2.82 -1.62; W 0.10 -3.42 -0.02; Ru 3.32 0.78 -0.46"}, "moving_most_across_the_top": "W, 7.0 Å from the guest", "at_the_end": {"neighbours": {"N": {"count": 2, "shortest_Å": 2.44, "mean_Å": 2.44}, "Ru": {"count": 3, "shortest_Å": 2.58, "mean_Å": 2.78}, "W": {"count": 4, "shortest_Å": 2.6, "mean_Å": 2.88}}, "charge_e": -0.3, "volume_Å³": 18.9, "moment_μB": 0.0}, "jump_Å": 3.11, "neighbours_left_behind": 5, "other_atoms_that_moved_over_1_Å": ["W 1.3", "N 1.3", "Ru 1.2"], "band": [[0.0, 0.0], [0.1, 0.26], [0.2, 1.38], [0.2, 1.29], [0.2, 0.06], [0.9, 0.34], [1.1, 1.36], [1.1, 1.85], [2.1, 2.31], [2.3, 2.56], [2.6, 2.68], [2.7, 2.98], [3.1, 2.83]], "other_bands'_tops_eV": ["2.46 (to no well)"], "moved_with_spin": false, "rise_in_the_cell's_pressure_from_start_to_top_GPa": 3.26}}, {"cell": 2, "took_the_site_of_a_host_atom": "Ru", "solution_energy_eV": {"r²SCAN": 1.97, "PBEsol": 1.73, "RPBE": 2.01}, "barrier_eV": {"r²SCAN": 3.0, "PBEsol": 3.27, "RPBE": 2.82}, "top_over_the_element_eV": {"r²SCAN": 4.96, "PBEsol": 5.0, "RPBE": 4.83}, "end_over_start_eV": {"r²SCAN": 0.73, "PBEsol": 0.67, "RPBE": 0.62}, "log10_of_the_hop's_rate_per_s": {"100 °C": {"r²SCAN": -27.6, "PBEsol": -31.3, "RPBE": -25.2, "spread": 6.1}, "400 °C": {"r²SCAN": -9.3, "PBEsol": -11.3, "RPBE": -7.9, "spread": 3.4}}, "in_r²SCAN": {"start's_distance_from_the_void_Å": 2.0, "at_the_start": {"neighbours": {"Ru": {"count": 8, "shortest_Å": 2.64, "mean_Å": 2.83}, "W": {"count": 2, "shortest_Å": 2.59, "mean_Å": 2.73}}, "charge_e": -0.63, "volume_Å³": 18.8, "moment_μB": 0.0, "atoms_near": "W -1.93 1.72 0.15; Ru 2.38 0.13 -1.13; Ru -2.47 -0.85 0.53; Ru 0.45 -2.65 0.12; Ru -0.96 0.02 2.62; Ru 0.36 -1.37 -2.41; N 1.87 -1.82 -1.10; W 1.22 2.59 -0.33; Ru 1.20 1.47 2.20; N 2.61 1.37 0.42; Ru 1.25 -1.31 2.38; Ru -0.07 1.92 -2.50; N -0.56 3.21 0.39; N -0.15 0.23 -3.52; Ru -1.16 -2.46 2.31"}, "host_atoms_displaced_over_1_Å_at_the_start": {"Ru": 2}, "rise_in_the_cell's_pressure_on_insertion_GPa": 3.02, "estimated_change_at_a_relaxed_volume_eV": {"solution_energy": -0.16, "barrier": -0.23}, "at_the_top": {"neighbours": {"Ru": {"count": 7, "shortest_Å": 2.52, "mean_Å": 2.77}, "W": {"count": 3, "shortest_Å": 2.84, "mean_Å": 3.03}}, "charge_e": -0.56, "volume_Å³": 18.4, "moment_μB": 0.0, "atoms_near": "Ru 1.47 2.03 0.19; Ru -2.49 -0.20 0.70; Ru 0.30 -2.62 -0.12; Ru -1.17 -1.04 -2.13; W 2.78 -0.20 -0.54; Ru -0.15 1.51 2.43; Ru 2.05 0.13 2.04; W -0.81 -1.28 2.49; N 2.12 1.27 -1.70; N -1.88 0.45 2.54; N 2.35 -2.21 -0.22; Ru -2.11 2.32 0.87; W -2.47 1.14 -1.94; Ru 1.48 -0.11 -3.02; N 1.12 -1.42 2.85; N -1.17 2.62 -1.79; Ru -2.15 -2.65 0.14; N 0.63 -1.88 -2.80; W 0.62 2.30 -2.56"}, "moving_most_across_the_top": "Ru, 2.6 Å from the guest", "at_the_end": {"neighbours": {"N": {"count": 1, "shortest_Å": 2.48, "mean_Å": 2.48}, "Ru": {"count": 6, "shortest_Å": 2.63, "mean_Å": 2.72}, "W": {"count": 5, "shortest_Å": 2.71, "mean_Å": 2.94}}, "charge_e": -0.54, "volume_Å³": 17.1, "moment_μB": 0.0}, "jump_Å": 2.7, "neighbours_left_behind": 6, "other_atoms_that_moved_over_1_Å": ["Ru 2.8", "Ru 2.7"], "band": [[0.0, 0.0], [0.5, 0.31], [1.1, 0.7], [1.8, 2.75], [2.0, 3.0], [2.2, 3.09], [2.2, 2.48], [2.3, 2.76], [2.2, 1.42], [2.3, 0.95], [2.7, 0.76]], "other_bands'_tops_eV": ["3.23", "3.57 (unfinished)", "4.01 (unfinished)"], "moved_with_spin": false, "rise_in_the_cell's_pressure_from_start_to_top_GPa": 1.76}}, {"cell": 2, "took_the_site_of_a_host_atom": "Ru", "solution_energy_eV": {"r²SCAN": 1.93, "PBEsol": 1.75, "RPBE": 1.97}, "barrier_eV": {"r²SCAN": 1.05, "PBEsol": 1.0, "RPBE": 0.92}, "top_over_the_element_eV": {"r²SCAN": 2.98, "PBEsol": 2.74, "RPBE": 2.89}, "end_over_start_eV": {"r²SCAN": -0.26, "PBEsol": -0.04, "RPBE": -0.32}, "log10_of_the_hop's_rate_per_s": {"100 °C": {"r²SCAN": -1.3, "PBEsol": -0.6, "RPBE": 0.5, "spread": 1.8}, "400 °C": {"r²SCAN": 5.3, "PBEsol": 5.7, "RPBE": 6.3, "spread": 1.0}}, "in_r²SCAN": {"start's_distance_from_the_void_Å": 2.5, "at_the_start": {"neighbours": {"Ru": {"count": 6, "shortest_Å": 2.66, "mean_Å": 2.74}, "W": {"count": 2, "shortest_Å": 2.76, "mean_Å": 2.76}}, "charge_e": -0.58, "volume_Å³": 19.2, "moment_μB": 0.0, "atoms_near": "Ru -0.16 -0.35 -2.63; Ru 1.97 -1.68 0.61; Ru -0.93 2.12 1.39; W 0.32 -1.01 2.54; W -1.39 1.56 -1.81; Ru 2.21 1.55 0.61; Ru -0.47 -2.67 0.61; Ru -2.23 -1.13 -1.33; N -0.76 0.70 2.83; N -2.38 2.08 -0.05; Ru 1.02 -2.69 -1.72; N -0.14 3.09 -1.40; Ru -3.05 -1.09 1.05; Ru 1.08 1.57 2.94; N 3.04 1.23 -1.26; W 1.64 2.39 -2.12; N -1.49 -3.08 -1.09"}, "host_atoms_displaced_over_1_Å_at_the_start": {"Ru": 2}, "rise_in_the_cell's_pressure_on_insertion_GPa": 2.98, "estimated_change_at_a_relaxed_volume_eV": {"solution_energy": -0.16, "barrier": 0.01}, "at_the_top": {"neighbours": {"Ru": {"count": 7, "shortest_Å": 2.57, "mean_Å": 2.82}, "W": {"count": 4, "shortest_Å": 2.87, "mean_Å": 3.11}}, "charge_e": -0.5, "volume_Å³": 18.7, "moment_μB": 0.0, "atoms_near": "Ru 1.21 -1.98 1.11; Ru -1.79 1.04 1.56; Ru -1.06 -0.60 -2.31; Ru 1.71 1.79 1.04; N 2.41 1.25 -0.88; W -2.12 1.36 -1.38; Ru 1.87 -0.09 -2.26; W 0.97 2.51 -1.55; Ru 0.30 -2.84 -1.30; Ru -1.23 -2.77 0.97; W -0.51 -1.15 2.92; N -0.91 2.95 -0.93; W 3.27 -0.24 0.23; Ru -2.97 -1.31 -0.88; Ru 0.33 1.43 3.18"}, "moving_most_across_the_top": "Ru, 2.6 Å from the guest", "at_the_end": {"neighbours": {"Ru": {"count": 8, "shortest_Å": 2.66, "mean_Å": 2.78}, "W": {"count": 2, "shortest_Å": 2.77, "mean_Å": 2.95}}, "charge_e": -0.41, "volume_Å³": 17.8, "moment_μB": 0.0}, "jump_Å": 2.38, "neighbours_left_behind": 4, "other_atoms_that_moved_over_1_Å": ["Ru 2.7", "Ru 2.2", "N 1.5", "Ru 1.4", "N 1.2"], "band": [[0.0, 0.0], [0.8, 1.08], [1.2, 0.4], [1.2, 1.06], [1.9, 0.82], [1.5, 0.89], [2.4, -0.25]], "other_bands'_tops_eV": ["1.08", "1.58", "2.93 (unfinished)"], "moved_with_spin": false, "rise_in_the_cell's_pressure_from_start_to_top_GPa": -0.13}}, {"cell": 3, "doubts": ["Some of these results are doubtful; see the notes after them."], "solution_energy_eV": {"r²SCAN": 1.27, "PBEsol": 0.98, "RPBE": 1.37}, "barrier_eV": {"r²SCAN": 0.84, "PBEsol": 0.96, "RPBE": 0.95}, "top_over_the_element_eV": {"r²SCAN": 2.11, "PBEsol": 1.95, "RPBE": 2.33}, "end_over_start_eV": {"r²SCAN": 0.74, "PBEsol": 0.77, "RPBE": 0.7}, "log10_of_the_hop's_rate_per_s": {"100 °C": {"r²SCAN": 1.5, "PBEsol": -0.1, "RPBE": 0.0, "spread": 1.6}, "400 °C": {"r²SCAN": 6.8, "PBEsol": 5.9, "RPBE": 6.0, "spread": 0.9}}, "host_settled_by_eV": {"r²SCAN": 0.37}, "in_r²SCAN": {"start's_distance_from_the_void_Å": 0.6, "at_the_start": {"neighbours": {"N": {"count": 1, "shortest_Å": 2.41, "mean_Å": 2.41}, "Ru": {"count": 4, "shortest_Å": 2.62, "mean_Å": 2.8}, "W": {"count": 3, "shortest_Å": 2.66, "mean_Å": 2.75}}, "charge_e": -0.19, "volume_Å³": 17.8, "moment_μB": 0.0, "atoms_near": "N 2.16 -0.39 -1.01; N -1.78 1.89 0.27; Ru 0.21 -2.09 1.57; W -1.89 0.54 1.79; N 0.80 2.38 -0.99; W 1.30 -2.33 -0.75; Ru 0.58 0.83 2.64; W 2.51 1.30 0.05; Ru -2.48 0.42 -1.29; N -2.27 -1.56 -0.96; Ru 1.27 0.92 -2.47; N -1.67 -1.43 1.97; N -0.84 0.40 -2.84; N 1.64 2.23 1.58; N 2.27 -2.15 1.31; N 1.02 -1.89 -2.66; W -1.05 3.10 -1.17; Ru -1.13 -3.24 -0.80"}, "host_atoms_displaced_over_1_Å_at_the_start": {"N": 2}, "rise_in_the_cell's_pressure_on_insertion_GPa": 1.63, "estimated_change_at_a_relaxed_volume_eV": {"solution_energy": -0.1, "barrier": 0.01}, "at_the_top": {"neighbours": {"N": {"count": 1, "shortest_Å": 2.49, "mean_Å": 2.49}, "Ru": {"count": 4, "shortest_Å": 2.61, "mean_Å": 2.78}, "W": {"count": 3, "shortest_Å": 2.69, "mean_Å": 2.98}}, "charge_e": -0.22, "volume_Å³": 18.8, "moment_μB": 0.0, "atoms_near": "N -0.20 0.65 -2.39; Ru -2.50 0.22 -0.72; N -1.07 2.22 1.00; Ru 0.62 -1.56 2.10; W 1.78 -2.00 -0.20; N 2.75 -0.09 -0.41; W -1.31 0.83 2.39; Ru 1.85 1.18 -1.89; Ru -0.72 -2.80 -0.43; N 1.34 2.64 -0.41; N -2.45 -1.76 -0.48; N -1.37 -1.15 2.62; N 1.68 -1.63 -2.15; W -0.52 3.33 -0.50; W 3.02 1.63 0.63; Ru 1.08 1.05 3.26"}, "moving_most_across_the_top": "Ru, 3.9 Å from the guest", "at_the_end": {"neighbours": {"N": {"count": 1, "shortest_Å": 2.2, "mean_Å": 2.2}, "Ru": {"count": 4, "shortest_Å": 2.66, "mean_Å": 2.9}, "W": {"count": 4, "shortest_Å": 2.79, "mean_Å": 2.96}}, "charge_e": -0.12, "volume_Å³": 19.8, "moment_μB": 0.0}, "jump_Å": 2.57, "neighbours_left_behind": 6, "other_atoms_that_moved_over_1_Å": ["Ru 2.6", "N 2.1", "Ru 2.0"], "band": [[0.0, 0.0], [0.2, 0.23], [0.7, 0.41], [0.8, 0.87], [0.8, 0.84], [0.9, 0.73], [1.1, 0.76], [1.3, 0.26], [1.3, 0.42], [1.8, 0.46], [2.6, 0.62]], "band's_warnings": ["neb_end_point"], "other_bands'_tops_eV": ["2.37", "1.95 (to no well)", "1.95 (unfinished)", "3.31 (unfinished)"], "moved_with_spin": false, "rise_in_the_cell's_pressure_from_start_to_top_GPa": -0.17}, "notes_on_the_results": {"doubts": ["The motion across the top is chiefly that of other atoms, so the barrier of the hopping atom's own step may differ.", "The host settled by 0.4 eV around this guest, so its cell is no longer quite the one that other guests met."]}}, {"cell": 3, "solution_energy_eV": {"r²SCAN": 0.72, "PBEsol": 0.67, "RPBE": 0.74}, "barrier_eV": {"r²SCAN": 1.46, "PBEsol": 1.52, "RPBE": 1.33}, "top_over_the_element_eV": {"r²SCAN": 2.18, "PBEsol": 2.19, "RPBE": 2.06}, "end_over_start_eV": {"r²SCAN": 0.44, "PBEsol": 0.38, "RPBE": 0.34}, "log10_of_the_hop's_rate_per_s": {"100 °C": {"r²SCAN": -6.8, "PBEsol": -7.6, "RPBE": -5.0, "spread": 2.6}, "400 °C": {"r²SCAN": 2.2, "PBEsol": 1.8, "RPBE": 3.2, "spread": 1.4}}, "host_settled_in_another_run_by_eV": {"r²SCAN": 0.2}, "in_r²SCAN": {"start's_distance_from_the_void_Å": 0.2, "at_the_start": {"neighbours": {"Ru": {"count": 6, "shortest_Å": 2.63, "mean_Å": 2.78}, "W": {"count": 3, "shortest_Å": 2.7, "mean_Å": 2.91}}, "charge_e": -0.5, "volume_Å³": 19.7, "moment_μB": 0.0}, "host_atoms_displaced_over_1_Å_at_the_start": {"N": 3, "Ru": 2}, "rise_in_the_cell's_pressure_on_insertion_GPa": 3.46, "estimated_change_at_a_relaxed_volume_eV": {"solution_energy": -0.25, "barrier": -0.12}, "at_the_top": {"neighbours": {"Ru": {"count": 6, "shortest_Å": 2.58, "mean_Å": 2.75}, "W": {"count": 2, "shortest_Å": 2.57, "mean_Å": 2.7}}, "charge_e": -0.45, "volume_Å³": 19.3, "moment_μB": 0.0, "atoms_near": "W 0.39 -2.53 -0.25; Ru -0.24 2.22 1.30; N -2.13 1.27 -0.77; Ru 2.03 -0.34 -1.67; Ru 1.19 2.31 -0.74; N 0.76 -2.00 1.72; Ru -0.79 -0.03 2.64; W -2.56 0.78 0.96; Ru -0.82 1.54 -2.27; Ru -0.21 -1.29 -2.67; N -1.50 -2.85 0.29; N -2.70 -1.00 1.83"}, "moving_most_across_the_top": "the guest", "at_the_end": {"neighbours": {"Ru": {"count": 8, "shortest_Å": 2.7, "mean_Å": 2.87}, "W": {"count": 2, "shortest_Å": 2.83, "mean_Å": 2.86}}, "charge_e": -0.51, "volume_Å³": 19.5, "moment_μB": 0.0}, "jump_Å": 2.5, "neighbours_left_behind": 4, "other_atoms_that_moved_over_1_Å": ["Ru 1.3", "N 1.3"], "band": [[0.0, 0.0], [0.0, 0.9], [0.2, 1.19], [0.7, 1.48], [0.8], [1.9, 1.14], [2.5, 0.64]], "other_bands'_tops_eV": ["1.85 (unfinished)", "1.95 (unfinished)", "2.71 (unfinished)", "3.19 (unfinished)", "1.95 (unfinished)"], "moved_with_spin": false, "rise_in_the_cell's_pressure_from_start_to_top_GPa": 0.81}}], "run_times": ["a search for paths on the learned potential PET-MAD-S 1.6 (109 atoms): 8,804 s on 16 vCPUs (AMD EPYC).", "r²SCAN relaxations and elastic bands in our DFT code, for a guest in a void, 18 runs (109 atoms): 61 to 220 s each on one H100.", "searches for saddles and their ends with a learned potential, and not DFT, 8 runs (109 atoms): 18 to 102 s each on one shared H100.", "searches for lower electronic states, and single points in r²SCAN, PBEsol and RPBE, in our DFT code, 8 runs (108 to 109 atoms): 37 to 146 s each on one H100.", "a search for paths on the learned potential PET-MAD-S 1.6, 5 runs (109 atoms): 1,629 to 3,499 s each on 4 vCPUs (AMD EPYC).", "r²SCAN relaxation of an element's crystal in our DFT code (1 atoms): 7 s on 8 vCPUs (AMD EPYC).", "PBEsol relaxation of an element's crystal in our DFT code (1 atoms): 7 s on 8 vCPUs (AMD EPYC).", "RPBE relaxation of an element's crystal in our DFT code (1 atoms): 7 s on 8 vCPUs (AMD EPYC).", "searches for lower electronic states, and single points in r²SCAN, PBEsol and RPBE, in our DFT code, 2 runs (108 atoms): 39 to 40 s each on one H200."]}